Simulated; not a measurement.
{"formula": "YAgTe2", "space_group": "P-42_1m", "property": "orbital make-up of the electronic states", "method": {"name": "r²SCAN+rVV10, with Löwdin's projections of the states", "program": "our DFT code", "known_error": "In our tests on 61 crystals, our DFT code and VASP agreed within 0.05 eV on a centre and 1 point on a share nine times in ten, but another choice of orbitals often changes a share by 10 to 60% of itself, and typically moves a centre by 0.1 eV, or by 0.3 for an early metal's d and 0.7 for a metal's p."}, "notes": ["Our DFT code projects the states on free atoms' orbitals, made orthogonal by Löwdin's method, and our own script averages over energy, so counts and shares are approximate.", "A shell's centre is the mean energy of the middle 80% of its filled states, over all its element's atoms, and its marks are the means around their 10% and 90% points. Its count includes its share of the bonds, so a formally empty shell has one too.", "Energies are from the valence-band top, and states are counted down to −12 eV, or −17 for Y 4d, Te 5s and Te 5p. A shell may have gaps between its marks, so its centre is a mean and needn't be a level. Weight in a distant band can pull a mark far out, and the centre too.", "The shares of the highest filled and the lowest empty state are means over any states that are degenerate with them. Those within 0.3 eV can differ, since a flatter band nearby can outweigh that state.", "The rest of the states lies in shells that aren't named, such as most elements' outer s, or in no orbital, as between the atoms. Most metals' empty p shells aren't projected on, so their neighbours' counts and shares take in part of that weight.", "The d shell of Y is wide enough to take in part of the neighbours' states, so its weight in the filled states can be too high.", "These states are calculated without spin–orbit coupling, which would split Te 5p.", "The remaining notes are on the crystal's structure and ground state.", "r²SCAN+rVV10 puts Cu's and Ag's filled d levels too high, so such a compound's gap is typically 0.6 to 1.1 eV too narrow, and can close."], "caution": "The crystal's structure or ground state is in some doubt; see the notes after the results.", "structure": {"cell": {"a": 7.112, "c": 4.634}, "sites": [["Ag", "2a", 0, 0, 0], ["Y", "2c", 0, 0.5, 0.2], ["Te", "4e", 0.2026, 0.7026, 0.7127]], "relaxed_in": "r²SCAN+rVV10", "starting_structure": "a calculated one from the Materials Project"}, "values": {"filled_shells": {"Ag 4d": {"electrons_per_atom": 9.9, "centre_eV": -4.1, "lower_mark_eV": -4.7, "upper_mark_eV": -2.6}, "Y 4d": {"electrons_per_atom": 1.9, "centre_eV": null, "lower_mark_eV": null, "upper_mark_eV": -1.2}, "Te 5s": {"electrons_per_atom": 1.7, "centre_eV": -11.06, "lower_mark_eV": -11.5, "upper_mark_eV": -9.5}, "Te 5p": {"electrons_per_atom": 4.7, "centre_eV": -2.58, "lower_mark_eV": -4.6, "upper_mark_eV": -0.8}}, "shares_within_0.3_eV_of_the_valence_band_top_percent": {"Te 5p": 82, "Ag 4d": 11, "Y 4d": 2, "the rest": 4}, "shares_within_0.3_eV_of_the_conduction_band_bottom_percent": {"Y 4d": 72, "Te 5p": 4, "Te 5s": 1, "Ag 4d": 1, "the rest": 21}, "shares_of_the_highest_filled_state_percent": {"Te 5p": 84, "Ag 4d": 11, "Y 4d": 1, "the rest": 3}, "shares_of_the_lowest_empty_state_percent": {"Y 4d": 62, "Te 5s": 4, "Te 5p": 4, "Ag 4d": 1, "the rest": 30}}, "ground_state": {"method": "r²SCAN+rVV10", "program": "our DFT code", "energy_above_hull_meV_per_atom": 2, "magnetic_order": "none"}, "notes_on_the_results": {"notes": ["Part of Y 4d lies far down, among the s bands, which pull its lower mark down to −9.2 eV, and can pull its centre too, which comes out at −3.13 eV, so neither is given as a value.", "The remaining notes are on the crystal's structure and ground state.", "Only estimates put some other structures of this formula higher, so one may still be lower. They rest on stored DFT results in our DFT code's r²SCAN, shifted by a fit to the scale of our DFT code's r²SCAN+rVV10. Only the shift depends on structures that a learned potential relaxed."]}, "run_times": {"this_property": ["Our DFT code, r²SCAN+rVV10 single point with density of states (8 atoms, 96 k-points, 768-point k-mesh for the density of states): 17 s on 16 vCPUs (AMD EPYC)."]}}